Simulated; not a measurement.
{"formula": "Li4BeN2", "space_group": "R-3m", "property": "electric field gradients and quadrupole couplings", "method": {"name": "r²SCAN", "program": "dft", "known_error": "In our tests on 74 crystals, 83 quadrupole couplings of various elements lay typically 10% from the measured ones, and within 25% four times in five, though small ones can be far off."}, "notes": ["The gradients are for atoms at rest. Vzz is the tensor's principal value of largest size. A coupling is the size of eQVzz/h, for the isotope's tabulated quadrupole moment Q (Stone, IAEA, INDC(NDS)-0833, 2021). A site's number counts its element's sites in the structure's order.", "The remaining notes are on the crystal's structure and ground state.", "The gap in r²SCAN is typically 20 to 30% too narrow, by our tests."], "values": {"sites": {"Li1": {"Vzz_1e21_V_per_m2": -0.136, "asymmetry": 0.0, "isotope": "7Li", "quadrupole_coupling_size_MHz": 0.131, "highest_NQR_line_MHz": 0.066}, "Li2": {"Vzz_1e21_V_per_m2": 0.44, "asymmetry": 0.0, "isotope": "7Li", "quadrupole_coupling_size_MHz": 0.429, "highest_NQR_line_MHz": 0.214}, "Be": {"Vzz_1e21_V_per_m2": -1.73, "asymmetry": 0.0, "isotope": "9Be", "quadrupole_coupling_size_MHz": 2.22, "highest_NQR_line_MHz": 1.11}, "N": {"Vzz_1e21_V_per_m2": -0.98, "asymmetry": 0.0, "Vzz_axis": "along c (towards a neighbouring Be)", "isotope": "14N", "quadrupole_coupling_size_MHz": 0.485, "highest_NQR_line_MHz": 0.364}}}, "structure": {"cell": {"a": 3.591, "c": 17.372}, "sites": [["Li", "6c", 0, 0, 0.2042], ["Li", "6c", 0, 0, 0.4079], ["Be", "3a", 0, 0, 0], ["N", "6c", 0, 0, 0.0879]], "relaxed_in": "r²SCAN", "starting_structure": "a calculated one, made by putting other elements into a structure from the Materials Project or the Crystallography Open Database and relaxing it with the learned potential PET-OMat"}, "ground_state": {"method": "r²SCAN", "program": "dft", "energy_above_hull_meV_per_atom": 0, "magnetic_order": "none"}, "notes_on_the_results": {"notes": ["By Löwdin's projections, N's p orbital along the axis of Vzz holds 1.58 electrons, and the two across it 1.58 each on average. These counts move charge from anions to cations, so they compare only between sites with like neighbours, and to about 0.03 electron. In our tests an imbalance of under 0.2 electron followed the gradient poorly."]}, "run_times": {"this_property": ["r²SCAN single point with electric field gradients (7 atoms, 784 k-points): 6 s on 4 vCPUs (Intel Xeon).", "r²SCAN single point (7 atoms, 784 k-points): 5 s on 4 vCPUs (Intel Xeon).", "Together these used 44 vCPU-seconds."]}}